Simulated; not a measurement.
{"material": "amorphous SiO₂/largely crystalline HfO₂ with an oxide layer of 75% Nb and 25% Th", "family": "dipole layers between amorphous silica and largely crystalline hafnia", "design": {"dopant": "Nb", "codopant": "Th", "share": 25}, "added_cations_1e14_per_cm2": {"Nb": 5.44, "Th": 1.81}, "method": "Learned potentials made this structure. NEP89 quenched the two films, and PET-MAD relaxed them, and then, with every mass set to 25 u, melted the middle of the stack at 5000 K, held it at 3200 K for 4.5 ps, cooled it to 1400 K in 9 ps and then to 100 K, and relaxed it. r²SCAN at 500 eV (PAW, Γ point, dipole correction) then relaxed it for up to 12 steps, towards 0.12 eV/Å. Atoms tagged 0 stayed where the potentials put them, and those tagged 2 moved as one body. The undoped stacks' and crystalline oxides' values were calculated beforehand in the DFT code, with the same PAW files. A threshold shift is the vacuum step of a blank, which is the same stack with a layer of HfO₂, less this stack's.", "check_against_measurements": "This method missed its check: for six elements, differences between mean shifts were 0.32 V off, where 0.25 was allowed and predicting no change gives 0.44. That supports a large change's direction, and not its size. The other quantities are unchecked. No measured shift was compared for Nb. No measured shift was compared for Th.", "limits": "There is no silicon channel, gate metal or fixed charge, and the layer was put at the interface by hand. The potentials have no explicit long-range electrostatics. PET-MAD's energies favour large dipoles more than r²SCAN's do, so it probably exaggerates differences between layers. The slab's free faces can set its gap. The melt's height is fixed by an assumed volume for each oxide, which the added thickness mostly repeats.", "note": "This is one small glass. Its step scatters from glass to glass by 0.6 to 1.2 V, depending on the layer, so only the mean of many is a prediction. A state's shares are as the DFT code divides it among the atoms, and another division would give other shares.", "zero_of_the_shifts": "The blank only adds HfO₂ to HfO₂, which should shift nothing, yet its vacuum step lies 0.26 ± 0.05 V from that of the stack with no layer, for an unknown cause. So the zero of these shifts is unsure by about that much, and those from the blank were mostly more negative than the measured ones. This layer's mean shift is negative from the blank and positive from the stack with no layer, so the calculation doesn't show which way it moves a threshold.", "threshold_shift_of_all_cells_V": {"mean": -0.131, "standard_error": 0.058, "cells": 126, "mean_from_the_stack_with_no_layer": 0.15}, "r2SCAN": {"vacuum_step_hafnia_less_silica_eV": -0.883, "slab_gap_eV": 2.9, "highest_filled_state_shares": {"O": 0.94, "Si": 0.0, "Hf": 0.06, "Nb": 0.0, "Th": 0.0}, "lowest_empty_state_shares": {"O": 0.31, "Si": 0.01, "Hf": 0.0, "Nb": 0.68, "Th": 0.0}, "threshold_shift_V": -0.347, "largest_force_left_eV_per_angstrom": 0.081, "dopants": {"Nb": {"effective_coordination_number": 4.34, "oxygen_bond_angstrom": 1.905, "share_of_its_oxygens_on_Si": 0.24, "share_of_its_oxygens_on_Hf": 0.44}, "Th": {"effective_coordination_number": 5.67, "oxygen_bond_angstrom": 2.333, "share_of_its_oxygens_on_Si": 0.0, "share_of_its_oxygens_on_Hf": 0.75}}, "Si_O_Si_bridges": 45, "oxygens_on_one_Si": 6, "O_O_bonds": 0}, "structure_from_the_learned_potentials": {"cell_angstrom": [10.5, 10.5, 30.0], "elements": "O Si O O Si Si O O O O O Si O Si O Si O O Si O O O O Si Si O Si O Si O Si O O O Si Si O O Si O O O Si O Si O Si Si Si O O O Si Si O O O Si O O O O O O O Si O O O O O O O O O Hf Hf O O O O O O O O Hf O O O O O O O Hf O O O O O O Hf Hf O O O O Hf O Hf Hf O O O Hf Hf O O O O Hf O O O Hf O Hf O O O Hf Hf Hf O Hf O Hf O Hf Hf Hf Hf O O Hf O Nb O O O Nb O Nb Nb O Nb O Th O O O O O Nb Th O O O O O O O", "tags": "100000110010011000101101101111001010101110010001001100001110001000001010212211122222122112221212211112211111122111121221112122222222221111221111111111111111111111111111111", "positions_angstrom": [[8.424, 9.374, 9.712], [5.124, 1.172, 6.289], [5.323, 3.706, 8.627], [8.865, 1.651, 5.992], [7.66, 2.62, 6.511], [10.136, 1.412, 6.962], [7.745, 1.775, 12.417], [4.142, 0.416, 10.369], [8.237, 4.099, 6.259], [4.528, 6.225, 8.633], [10.322, 8.602, 12.5], [8.641, 9.618, 8.119], [7.549, 8.554, 5.268], [3.027, 0.552, 11.585], [2.851, 2.122, 11.893], [0.167, 6.698, 8.653], [8.772, 8.165, 7.417], [3.753, 8.69, 9.094], [3.055, 10.091, 9.432], [9.89, 0.076, 7.841], [10.016, 4.252, 10.279], [5.28, 1.398, 12.737], [0.75, 8.021, 7.857], [0.391, 7.337, 11.707], [9.783, 9.637, 13.618], [2.434, 0.303, 8.153], [7.27, 8.747, 10.663], [7.658, 7.696, 11.839], [2.418, 3.361, 10.914], [3.434, 4.277, 10.079], [5.025, 7.752, 8.678], [9.002, 6.321, 5.449], [6.281, 1.917, 10.337], [10.246, 2.674, 7.991], [9.319, 1.841, 12.141], [6.013, 2.256, 8.824], [9.943, 0.603, 12.941], [3.163, 4.462, 7.23], [10.405, 2.808, 9.596], [1.608, 4.351, 11.889], [6.639, 10.004, 11.52], [3.552, 1.296, 5.909], [1.809, 5.321, 6.928], [1.938, 10.192, 10.66], [9.44, 5.14, 6.477], [1.423, 5.681, 8.481], [2.34, 0.419, 6.543], [10.497, 4.5, 11.843], [8.935, 7.883, 5.809], [7.305, 10.165, 7.395], [2.035, 7.456, 11.794], [9.837, 3.285, 12.692], [4.047, 4.688, 8.622], [1.264, 8.144, 6.308], [5.156, 1.198, 7.927], [0.493, 4.634, 6.207], [6.196, 8.009, 9.732], [6.482, 1.12, 11.693], [9.622, 1.724, 10.534], [9.471, 5.82, 7.955], [0.996, 1.225, 6.137], [10.416, 8.448, 5.404], [10.221, 5.992, 12.356], [2.024, 6.709, 6.061], [6.22, 2.295, 5.799], [6.49, 9.203, 6.346], [7.465, 2.416, 8.115], [5.609, 8.139, 7.202], [10.435, 7.231, 10.148], [2.268, 9.375, 6.021], [1.494, 2.624, 9.811], [5.518, 10.246, 5.612], [4.38, 5.036, 24.682], [2.807, 3.252, 18.787], [6.865, 10.285, 22.915], [8.34, 3.285, 24.302], [9.263, 6.895, 20.716], [6.192, 8.588, 16.896], [10.464, 6.749, 19.102], [1.615, 3.282, 22.916], [4.382, 8.534, 24.679], [6.862, 3.286, 22.919], [9.587, 3.294, 22.714], [4.383, 1.535, 24.68], [2.965, 7.277, 14.374], [5.75, 5.036, 23.209], [4.34, 10.287, 22.722], [5.375, 3.302, 19.201], [7.935, 3.256, 19.042], [1.615, 6.782, 22.918], [1.94, 1.53, 24.73], [9.635, 1.537, 24.668], [8.239, 1.558, 20.941], [0.501, 5.032, 23.201], [5.193, 9.02, 14.179], [7.194, 8.536, 24.73], [1.939, 5.03, 24.731], [0.237, 1.523, 21.015], [0.226, 8.57, 21.036], [2.912, 1.578, 20.788], [1.45, 1.511, 19.301], [0.504, 8.531, 23.199], [4.336, 6.787, 22.724], [5.511, 5.094, 21.025], [5.734, 4.684, 17.057], [0.286, 3.301, 19.144], [6.766, 1.676, 19.495], [5.438, 1.379, 21.003], [7.362, 10.28, 17.016], [0.505, 1.531, 23.198], [7.195, 1.534, 24.729], [2.951, 4.983, 20.803], [8.899, 8.858, 16.961], [9.179, 10.234, 20.571], [3.994, 3.287, 20.665], [1.94, 8.533, 24.73], [3.845, 1.344, 15.435], [6.864, 6.785, 22.92], [1.617, 10.283, 22.913], [1.469, 5.052, 19.396], [7.722, 6.171, 17.781], [5.334, 8.606, 20.997], [9.633, 5.038, 24.675], [9.382, 3.298, 20.58], [9.635, 8.534, 24.67], [8.341, 6.783, 24.303], [4.335, 3.29, 22.724], [9.587, 6.786, 22.714], [7.193, 5.035, 24.732], [3.085, 3.281, 24.308], [8.341, 10.284, 24.3], [5.752, 1.534, 23.208], [9.59, 10.286, 22.714], [3.087, 10.281, 24.306], [8.193, 8.487, 20.662], [6.71, 4.944, 19.196], [2.86, 8.51, 21.011], [4.164, 6.863, 20.593], [3.087, 6.781, 24.308], [5.753, 8.536, 23.208], [3.988, 10.157, 20.722], [8.196, 5.195, 20.566], [0.225, 5.031, 21.078], [1.494, 8.538, 19.387], [3.282, 10.121, 12.907], [5.8, 6.782, 17.004], [3.068, 4.271, 15.5], [5.069, 7.325, 12.395], [1.343, 5.438, 17.372], [6.742, 7.98, 13.55], [2.708, 10.206, 19.124], [3.475, 8.072, 12.9], [0.104, 10.297, 16.806], [5.416, 6.637, 18.91], [4.984, 0.457, 14.358], [0.979, 8.516, 17.338], [4.354, 2.958, 17.035], [6.807, 6.766, 14.866], [3.985, 6.754, 16.582], [0.649, 6.365, 15.139], [5.858, 1.19, 17.711], [9.071, 0.847, 16.665], [2.345, 5.9, 15.835], [9.79, 6.887, 16.863], [8.244, 9.141, 14.001], [2.62, 6.846, 19.199], [7.738, 10.475, 19.005], [1.349, 1.113, 17.214], [6.547, 0.606, 15.227], [0.195, 9.692, 14.946], [0.046, 10.322, 19.023]]}, "structure_after_r2SCAN": {"cell_angstrom": [10.5, 10.5, 30.0], "elements": "O Si O O Si Si O O O O O Si O Si O Si O O Si O O O O Si Si O Si O Si O Si O O O Si Si O O Si O O O Si O Si O Si Si Si O O O Si Si O O O Si O O O O O O O Si O O O O O O O O O Hf Hf O O O O O O O O Hf O O O O O O O Hf O O O O O O Hf Hf O O O O Hf O Hf Hf O O O Hf Hf O O O O Hf O O O Hf O Hf O O O Hf Hf Hf O Hf O Hf O Hf Hf Hf Hf O O Hf O Nb O O O Nb O Nb Nb O Nb O Th O O O O O Nb Th O O O O O O O", "tags": "100000110010011000101101101111001010101110010001001100001110001000001010212211122222122112221212211112211111122111121221112122222222221111221111111111111111111111111111111", "positions_angstrom": [[8.417, 9.367, 9.71], [5.124, 1.172, 6.289], [5.323, 3.706, 8.627], [8.865, 1.651, 5.992], [7.66, 2.62, 6.511], [10.136, 1.412, 6.962], [7.741, 1.766, 12.398], [4.123, 0.403, 10.384], [8.237, 4.099, 6.259], [4.528, 6.225, 8.633], [10.313, 8.578, 12.543], [8.641, 9.618, 8.119], [7.549, 8.554, 5.268], [2.997, 0.529, 11.594], [2.83, 2.103, 11.892], [0.167, 6.698, 8.653], [8.772, 8.165, 7.417], [3.753, 8.69, 9.094], [3.043, 10.083, 9.437], [9.89, 0.076, 7.841], [10.019, 4.241, 10.278], [5.275, 1.387, 12.756], [0.75, 8.021, 7.857], [0.383, 7.33, 11.722], [9.753, 9.624, 13.645], [2.434, 0.303, 8.153], [7.265, 8.736, 10.672], [7.647, 7.687, 11.843], [2.421, 3.348, 10.91], [3.432, 4.273, 10.076], [5.025, 7.752, 8.678], [9.002, 6.321, 5.449], [6.256, 1.9, 10.335], [10.246, 2.674, 7.991], [9.318, 1.821, 12.141], [6.013, 2.256, 8.824], [9.93, 0.578, 12.94], [3.163, 4.462, 7.23], [10.409, 2.798, 9.599], [1.607, 4.337, 11.882], [6.62, 9.996, 11.514], [3.552, 1.296, 5.909], [1.809, 5.321, 6.928], [1.914, 10.181, 10.65], [9.44, 5.14, 6.477], [1.423, 5.681, 8.481], [2.34, 0.419, 6.543], [10.495, 4.484, 11.843], [8.935, 7.883, 5.809], [7.305, 10.165, 7.395], [2.024, 7.45, 11.805], [9.841, 3.264, 12.69], [4.047, 4.688, 8.622], [1.264, 8.144, 6.308], [5.156, 1.198, 7.927], [0.493, 4.634, 6.207], [6.186, 8.008, 9.736], [6.465, 1.11, 11.699], [9.632, 1.71, 10.532], [9.471, 5.82, 7.955], [0.996, 1.225, 6.137], [10.416, 8.448, 5.404], [10.222, 5.974, 12.36], [2.024, 6.709, 6.061], [6.22, 2.295, 5.799], [6.49, 9.203, 6.346], [7.465, 2.416, 8.115], [5.609, 8.139, 7.202], [10.435, 7.226, 10.152], [2.268, 9.375, 6.021], [1.5, 2.622, 9.797], [5.518, 10.246, 5.612], [4.257, 5.086, 24.766], [2.711, 3.276, 18.878], [6.741, 10.335, 22.999], [8.216, 3.336, 24.386], [9.166, 6.948, 20.798], [6.113, 8.62, 16.937], [10.374, 6.79, 19.173], [1.491, 3.332, 23.0], [4.259, 8.584, 24.763], [6.738, 3.336, 23.003], [9.463, 3.344, 22.798], [4.259, 1.585, 24.764], [2.939, 7.249, 14.389], [5.626, 5.086, 23.293], [4.216, 10.337, 22.806], [5.279, 3.348, 19.264], [7.84, 3.307, 19.119], [1.491, 6.832, 23.002], [1.817, 1.58, 24.814], [9.511, 1.588, 24.752], [8.126, 1.611, 21.019], [0.378, 5.083, 23.285], [5.157, 9.006, 14.172], [7.071, 8.587, 24.814], [1.816, 5.08, 24.815], [0.123, 1.566, 21.089], [0.114, 8.617, 21.115], [2.796, 1.617, 20.879], [1.348, 1.551, 19.386], [0.381, 8.581, 23.283], [4.212, 6.838, 22.808], [5.402, 5.139, 21.103], [5.66, 4.722, 17.12], [0.184, 3.344, 19.227], [6.674, 1.728, 19.566], [5.329, 1.436, 21.073], [7.295, 10.316, 17.087], [0.381, 1.582, 23.282], [7.072, 1.584, 24.813], [2.848, 5.014, 20.885], [8.837, 8.912, 17.059], [9.074, 10.28, 20.648], [3.9, 3.318, 20.738], [1.817, 8.584, 24.814], [3.844, 1.349, 15.466], [6.74, 6.835, 23.004], [1.494, 10.333, 22.997], [1.382, 5.09, 19.481], [7.608, 6.233, 17.866], [5.223, 8.647, 21.079], [9.51, 5.088, 24.759], [9.277, 3.348, 20.658], [9.511, 8.584, 24.754], [8.217, 6.834, 24.387], [4.211, 3.341, 22.808], [9.464, 6.836, 22.798], [7.069, 5.085, 24.816], [2.962, 3.331, 24.392], [8.217, 10.334, 24.384], [5.628, 1.585, 23.292], [9.467, 10.336, 22.798], [2.963, 10.332, 24.39], [8.089, 8.534, 20.732], [6.611, 4.991, 19.28], [2.744, 8.562, 21.089], [4.056, 6.904, 20.679], [2.963, 6.831, 24.392], [5.629, 8.586, 23.292], [3.883, 10.196, 20.806], [8.097, 5.248, 20.64], [0.124, 5.081, 21.155], [1.391, 8.586, 19.467], [3.249, 10.107, 12.916], [5.718, 6.818, 17.096], [2.98, 4.278, 15.566], [5.053, 7.271, 12.434], [1.292, 5.481, 17.445], [6.71, 7.962, 13.565], [2.614, 10.246, 19.199], [3.469, 8.049, 12.924], [0.011, 10.33, 16.863], [5.296, 6.678, 18.986], [4.959, 0.45, 14.38], [0.894, 8.549, 17.406], [4.264, 2.994, 17.095], [6.798, 6.776, 14.894], [3.902, 6.773, 16.65], [0.584, 6.393, 15.195], [5.807, 1.26, 17.745], [8.986, 0.889, 16.695], [2.27, 5.919, 15.889], [9.728, 6.925, 16.947], [8.21, 9.146, 14.001], [2.52, 6.888, 19.293], [7.655, 10.53, 19.071], [1.244, 1.143, 17.296], [6.517, 0.582, 15.246], [0.127, 9.706, 15.0], [-0.05, 10.352, 19.097]]}, "run_times": ["melt and quench of 2 cells with the learned potential PET-MAD, 64 runs (171 atoms): 2,318 to 5,538 s each on 4 vCPUs (AMD EPYC, Intel Xeon).", "r²SCAN relaxation, 128 runs (171 atoms): 137 to 704 s each on 16 vCPUs (AMD EPYC, Intel Xeon).", "HSE06 single point, 4 runs (171 atoms): 494 to 1,164 s each on 16 vCPUs (AMD EPYC, Intel Xeon)."]}